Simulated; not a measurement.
{"material": "Hf0.5Zr0.5O2 with Yb on 6.25% of the cation sites and compensating vacancies on 1.56% of the O sites, stress-free", "wanted": "its permittivity, stiffness and piezoelectric constants", "series": ["Hf0.5Zr0.5O2 with 2 X on cation sites and 1 anion vacancy, in a cell of 32 formula units, stress-free: the element X changes", "Fluorite oxides with 2 Yb on cation sites and 1 anion vacancy, in a cell of 32 formula units, stress-free: the host changes", "Hf0.5Zr0.5O2 with 2n Yb on cation sites and n anion vacancies, in a cell of 32 formula units, stress-free: the number n changes"], "method": "Plane-wave PAW DFT in our DFT code, at 0 K, in a neutral periodic cell of 32 formula units, Hf15Zr15Yb2O63, with a smooth cutoff centred at 570 eV (510 in HSE06). Structures were searched with the learned potential PET-MAD, and relaxed on the forces of r²SCAN+rVV10. The cations are in one fixed quasi-random arrangement. Vacancies and guest anions are on the lowest sites that a search of each stress-free phase found. The search for the tetragonal phase leans against forms in which Hf and Zr lose their eighth bond, so such a form can lie lower. The cell's edges are relaxed and its angles held, but for the monoclinic one. The 4f shell of Yb is held in the core. Values in r²SCAN, PBEsol, LDA and HSE06 are each relaxed again in that functional, on its own lattice. Gaps are between the last filled and the first empty level on four k-points that include Γ, after a search for lower electronic states. Optical permittivities and Born charges are by perturbation theory, on k-points that our DFT code refines. The ions' harmonic response, the stiffness and the Berry phases are by finite differences on the k-point (¼, ¼, ¼), and in HSE06 on those four points.", "definitions": "Permittivities are relative and at fixed strain, stiffnesses are at fixed field, and piezoelectric constants are the proper ones. All are those of one domain, with no part from moving walls, hopping defects or a change of phase. Axes 1, 2 and 3 are x, y and z, which lie along or near each cell's a, b and c. In the polar phase a is the long axis, and c points along the polarisation as counted from the fluorite structure. The tetragonal phase has a cell like the fluorite's, and its fourfold axis is that of its largest shift, which is usually a. d33f is along c, with the plane across it clamped. A mean is a third of the trace. The effective polar frequency is that at which one vibration with all the Born charges' strength would give the ions' part of the permittivity. The shifts are means along axis 3, for a field or a strain along it, and linearity is tested only there. Coordinations are Hoppe's effective ones.", "known_errors": ["Mean errors of r²SCAN+rVV10 against measurements at room temperature, with marks that were set beforehand: monoclinic and polar fluorites' static permittivity, 17% on 4 values (mark 25%); bulk yttria-stabilised zirconia's static permittivity, 21% on 4 values (mark 20%) and 44% on 1 change with doping, which misses; doped tetragonal and cubic films' static permittivity, 41% on 6 values (mark 25%), which misses; yttria-stabilised zirconia's optical permittivity, 9% on 1 value (mark 10%).", "For HfO2 and its alloys alone, the sizes were off by these amounts: static permittivity −31 to +145% (8 values).", "For ZrO2 and its alloys alone, the sizes were off by these amounts: static permittivity −11 to +27% (6 values); optical permittivity +9% (1 value).", "Laboratories differ by up to about half on these permittivities. Stiffnesses, piezoelectric constants, strained films and uncompensated vacancies weren't checked against measurements.", "Against denser k-meshes, in one or two doped cells, the semilocal permittivities, stiffnesses and e33 moved by 0.2% at most, and the shears' e by under 2%, but the one k-point splits tetragonal HfO2's two equal principal values by up to 6%.", "In 16 polar cells VASP, along our DFT code's patterns of shifts, differed on average by 2.9% in the ions' part of ε33, 3.7% in e33 and 0.6% in C33.", "In 3 doped hafnias, the standard deviation between two or three quasi-random arrangements was 0 to 2% in the monoclinic phase's mean static permittivity, 1 to 5% in the polar one's, 18 to 39% in the tetragonal one's and 7 to 43% in e33.", "In 5 doped zirconias, the standard deviation between two or three quasi-random arrangements was 0 to 1% in the monoclinic phase's mean static permittivity, 1 to 10% in the polar one's, 2 to 7% in the tetragonal one's and 3 to 32% in e33."], "phases": {"polar orthorhombic (Pca2₁)": {"mean_static_permittivity": {"r²SCAN+rVV10": 22.6, "r²SCAN": 23.3, "PBEsol": 23.9, "LDA": 22.6, "HSE06": 22.5}, "static_permittivity_11_22_33": {"r²SCAN+rVV10": [19.7, 23.9, 24.3], "r²SCAN": [20.2, 24.8, 25.0], "PBEsol": [20.9, 25.7, 25.1], "LDA": [19.8, 24.2, 23.8], "HSE06": [19.5, 23.8, 24.2]}, "mean_optical_permittivity": {"r²SCAN+rVV10": 4.82, "r²SCAN": 4.8, "PBEsol": 5.24, "LDA": 5.25, "HSE06": 4.48}, "e33_C_per_m2": {"r²SCAN+rVV10": -1.37, "r²SCAN": -1.2, "PBEsol": -1.28, "LDA": -1.46, "HSE06": -1.16}, "e31_C_per_m2": {"r²SCAN+rVV10": -1.25, "r²SCAN": -1.5, "PBEsol": -1.21, "LDA": -0.88, "HSE06": -1.56}, "e32_C_per_m2": {"r²SCAN+rVV10": -1.53, "r²SCAN": -1.51, "PBEsol": -1.45, "LDA": -1.42, "HSE06": -1.44}, "e15_C_per_m2": {"r²SCAN+rVV10": -0.17, "r²SCAN": -0.23, "PBEsol": -0.18, "LDA": -0.1, "HSE06": -0.25}, "e24_C_per_m2": {"r²SCAN+rVV10": 0.66, "r²SCAN": 0.65, "PBEsol": 0.7, "LDA": 0.72, "HSE06": 0.57}, "d33_pm_per_V": {"r²SCAN+rVV10": -2.2, "r²SCAN": -1.5, "PBEsol": -2.1, "LDA": -2.9, "HSE06": -1.4}, "d31_pm_per_V": {"r²SCAN+rVV10": -1.6, "r²SCAN": -2.8, "PBEsol": -1.6, "LDA": -0.2, "HSE06": -3.2}, "d32_pm_per_V": {"r²SCAN+rVV10": -2.6, "r²SCAN": -2.4, "PBEsol": -2.5, "LDA": -2.6, "HSE06": -2.1}, "d15_pm_per_V": {"r²SCAN+rVV10": -2.1, "r²SCAN": -2.9, "PBEsol": -2.3, "LDA": -1.2, "HSE06": -3.2}, "d24_pm_per_V": {"r²SCAN+rVV10": 7.5, "r²SCAN": 7.6, "PBEsol": 8.6, "LDA": 8.5, "HSE06": 6.5}, "d33f_pm_per_V": {"r²SCAN+rVV10": -3.59, "r²SCAN": -3.12, "PBEsol": -3.48, "LDA": -3.83, "HSE06": -2.92}, "C11_C22_C33_GPa": {"r²SCAN+rVV10": [378, 389, 384], "r²SCAN": [358, 387, 387], "PBEsol": [363, 374, 370], "LDA": [398, 393, 383], "HSE06": [353, 398, 397]}, "C23_C13_C12_GPa": {"r²SCAN+rVV10": [129, 118, 152], "r²SCAN": [128, 109, 141], "PBEsol": [127, 117, 148], "LDA": [136, 134, 167], "HSE06": [130, 106, 139]}, "C44_C55_C66_GPa": {"r²SCAN+rVV10": [87, 84, 120], "r²SCAN": [85, 78, 115], "PBEsol": [81, 78, 113], "LDA": [85, 86, 122], "HSE06": [88, 77, 115]}, "Hill_bulk_and_shear_moduli_GPa": {"r²SCAN+rVV10": [216, 106], "r²SCAN": [210, 104], "PBEsol": [210, 100], "LDA": [227, 106], "HSE06": [210, 105]}, "gap_eV": {"r²SCAN+rVV10": 3.79, "r²SCAN": 3.87, "PBEsol": 3.39, "LDA": 3.36, "HSE06": 4.98}, "lattice_constants_A": {"r²SCAN+rVV10": [5.257, 5.051, 5.087], "r²SCAN": [5.274, 5.063, 5.102], "PBEsol": [5.249, 5.046, 5.08], "LDA": [5.203, 5.009, 5.038], "HSE06": [5.264, 5.059, 5.097]}, "what_explains_them_in_r²SCAN+rVV10": {"volume_per_cation_site_A3": 33.77, "density_g_per_cm3": 8.296, "by_element": {"Yb": {"coordination": 6.3, "bond_A": 2.228, "bader_charge_e": 2.2, "mean_born_charge_e": 3.88, "shift_against_O_pm_per_MV_per_cm": 0.98, "shift_against_O_pm_per_percent_of_strain": -1.55}, "Hf": {"coordination": 6.7, "bond_A": 2.131, "bader_charge_e": 2.73, "mean_born_charge_e": 5.21, "shift_against_O_pm_per_MV_per_cm": 0.78, "shift_against_O_pm_per_percent_of_strain": -1.01}, "Zr": {"coordination": 6.6, "bond_A": 2.142, "bader_charge_e": 2.69, "mean_born_charge_e": 5.29, "shift_against_O_pm_per_MV_per_cm": 0.84, "shift_against_O_pm_per_percent_of_strain": -1.02}, "O": {"coordination": 3.4, "bond_A": 2.139, "bader_charge_e": -1.36, "mean_born_charge_e": -2.63}}, "largest_shear_stress_that_the_held_shape_leaves_GPa": 0.6, "anions'_mean_polar_shift_A": 0.273, "vacancies'_and_guest_anions'_sites": [{"what": "anion vacancy", "bonded_sites": ["Hf", "Yb", "Zr"], "nearest_dopant_A": 2.0}], "effective_polar_frequency_per_cm": 305, "ions'_part_of_the_permittivity_33": {"linear": 19.5, "between fields of ±1 MV/cm": 19.5}, "with_the_ions_clamped": {"e33_C_per_m2": 0.6, "C33_GPa": 431}, "ions'_part_of_e33_C_per_m2": {"linear": -1.97, "between strains of ±0.5%": -1.97}}, "second_code": {"method": "VASP 6.6.1, in r²SCAN+rVV10 at 600 eV on a shifted 2×2×2 k-mesh, from its own forces, stresses and Berry phases at our DFT code's structure, with the ions free only along our DFT code's patterns of shifts", "ions'_part_of_the_permittivity_33": {"our DFT code": 19.54, "VASP": 19.19}, "e33_C_per_m2": {"our DFT code": -1.37, "VASP": -1.36}, "C33_GPa": {"our DFT code": 384, "VASP": 386}}}, "tetragonal (P4₂/nmc)": {"mean_static_permittivity": {"r²SCAN+rVV10": 46.4, "r²SCAN": 58.7, "PBEsol": 49.3, "LDA": 38.7, "HSE06": 49.9}, "static_permittivity's_principal_values": {"r²SCAN+rVV10": [20.2, 54.1, 64.8], "r²SCAN": [20.1, 65.4, 90.6], "PBEsol": [21.7, 57.7, 68.6], "LDA": [22.3, 44.6, 49.1], "HSE06": [20.3, 58.0, 71.4]}, "mean_optical_permittivity": {"r²SCAN+rVV10": 4.88, "r²SCAN": 4.85, "PBEsol": 5.32, "LDA": 5.34, "HSE06": 4.55}, "Hill_bulk_and_shear_moduli_GPa": {"r²SCAN+rVV10": [200, 73]}, "gap_eV": {"r²SCAN+rVV10": 4.64, "r²SCAN": 4.68, "PBEsol": 4.09, "LDA": 4.03, "HSE06": 5.81}, "lattice_constants_A": {"r²SCAN+rVV10": [5.164, 5.076, 5.082], "r²SCAN": [5.189, 5.088, 5.094], "PBEsol": [5.15, 5.069, 5.075], "LDA": [5.086, 5.028, 5.036], "HSE06": [5.171, 5.08, 5.086]}, "share_of_Hf_and_Zr_with_eight_bonds_of_those_that_vacancies_allow": {"r²SCAN+rVV10": 0.99, "r²SCAN": 0.99, "PBEsol": 0.99, "LDA": 0.99, "HSE06": 0.99}, "what_explains_them_in_r²SCAN+rVV10": {"volume_per_cation_site_A3": 33.3, "density_g_per_cm3": 8.414, "by_element": {"Yb": {"coordination": 7.6, "bond_A": 2.29, "bader_charge_e": 2.24, "mean_born_charge_e": 3.94, "shift_against_O_pm_per_MV_per_cm": 1.99}, "Hf": {"coordination": 6.6, "bond_A": 2.138, "bader_charge_e": 2.73, "mean_born_charge_e": 5.28, "shift_against_O_pm_per_MV_per_cm": 2.27}, "Zr": {"coordination": 6.9, "bond_A": 2.162, "bader_charge_e": 2.7, "mean_born_charge_e": 5.39, "shift_against_O_pm_per_MV_per_cm": 2.11}, "O": {"coordination": 3.4, "bond_A": 2.157, "bader_charge_e": -1.36, "mean_born_charge_e": -2.67}}, "largest_shear_stress_that_the_held_shape_leaves_GPa": 0.5, "anions'_mean_tetragonal_shift_along_a_b_c_A": [0.22, 0.01, 0.05], "vacancies'_and_guest_anions'_sites": [{"what": "anion vacancy", "bonded_sites": ["Hf", "Hf", "Zr", "Zr"], "nearest_dopant_A": 4.0}], "effective_polar_frequency_per_cm": 202, "ions'_part_of_the_permittivity_33": {"linear": 53.9, "between fields of ±1 MV/cm": 54.6}}}, "monoclinic (P2₁/c)": {"mean_static_permittivity": {"r²SCAN+rVV10": 18.2, "r²SCAN": 18.6, "PBEsol": 19.1, "LDA": 18.1, "HSE06": 18.0}, "static_permittivity's_principal_values": {"r²SCAN+rVV10": [15.2, 19.1, 20.3], "r²SCAN": [15.6, 19.4, 20.8], "PBEsol": [16.0, 19.9, 21.4], "LDA": [15.1, 18.9, 20.3], "HSE06": [15.3, 18.6, 19.9]}, "mean_optical_permittivity": {"r²SCAN+rVV10": 4.66, "r²SCAN": 4.63, "PBEsol": 5.05, "LDA": 5.06, "HSE06": 4.33}, "Hill_bulk_and_shear_moduli_GPa": {"r²SCAN+rVV10": [186, 94]}, "gap_eV": {"r²SCAN+rVV10": 3.82, "r²SCAN": 3.87, "PBEsol": 3.41, "LDA": 3.36, "HSE06": 4.98}, "lattice_constants_A": {"r²SCAN+rVV10": [5.296, 5.133, 5.205], "r²SCAN": [5.327, 5.154, 5.205], "PBEsol": [5.299, 5.134, 5.195], "LDA": [5.244, 5.088, 5.161], "HSE06": [5.325, 5.159, 5.19]}, "what_explains_them_in_r²SCAN+rVV10": {"angles_deg": [90.0, 90.0, 99.1], "volume_per_cation_site_A3": 34.94, "density_g_per_cm3": 8.02, "by_element": {"Yb": {"coordination": 6.3, "bond_A": 2.212, "bader_charge_e": 2.19, "mean_born_charge_e": 3.8, "shift_against_O_pm_per_MV_per_cm": 0.47}, "Hf": {"coordination": 6.7, "bond_A": 2.126, "bader_charge_e": 2.72, "mean_born_charge_e": 5.14, "shift_against_O_pm_per_MV_per_cm": 0.52}, "Zr": {"coordination": 6.6, "bond_A": 2.139, "bader_charge_e": 2.68, "mean_born_charge_e": 5.23, "shift_against_O_pm_per_MV_per_cm": 0.56}, "O": {"coordination": 3.4, "bond_A": 2.137, "bader_charge_e": -1.36, "mean_born_charge_e": -2.59}}, "largest_shear_stress_that_the_held_shape_leaves_GPa": 0.3, "vacancies'_and_guest_anions'_sites": [{"what": "anion vacancy", "bonded_sites": ["Hf", "Yb", "Zr"], "nearest_dopant_A": 2.0}], "effective_polar_frequency_per_cm": 344, "ions'_part_of_the_permittivity_33": {"linear": 14.3, "between fields of ±1 MV/cm": 14.3}}}}, "changes": {"from": "Hf0.5Zr0.5O2, stress-free", "the polar phase's mean static permittivity": {"r²SCAN+rVV10": -0.3, "r²SCAN": -0.3, "PBEsol": -0.3, "LDA": -0.1, "HSE06": -0.2, "methods_agree_on_the_sign": "too close to tell"}, "the polar phase's e33, in C/m²": {"r²SCAN+rVV10": 0.15, "r²SCAN": 0.17, "PBEsol": 0.16, "LDA": 0.15, "HSE06": 0.19, "methods_agree_on_the_sign": "yes"}, "the polar phase's d33 with its plane clamped, in pm/V": {"r²SCAN+rVV10": 0.29, "r²SCAN": 0.36, "PBEsol": 0.34, "LDA": 0.33, "HSE06": 0.4, "methods_agree_on_the_sign": "yes"}, "the tetragonal phase's mean static permittivity": {"r²SCAN+rVV10": -13.8, "r²SCAN": -18.6, "PBEsol": -14.1, "LDA": -7.5, "HSE06": -13.0, "methods_agree_on_the_sign": "yes"}, "the monoclinic phase's mean static permittivity": {"r²SCAN+rVV10": -0.3, "r²SCAN": -0.2, "PBEsol": -0.3, "LDA": -0.4, "HSE06": -0.1, "methods_agree_on_the_sign": "too close to tell"}}, "r²SCAN+rVV10_structure_of_the_polar_phase": {"cell_A": [[10.515, 0.0, 0.0], [0.0, 10.103, 0.0], [0.0, 0.0, 10.174]], "fractional_positions": {"Yb": "0.9870 0.9943 0.9980; 0.7684 0.4816 0.7413", "Hf": "0.9842 0.9901 0.5018; 0.0185 0.7592 0.2504; 0.9845 0.4908 0.4969; 0.0161 0.2578 0.7502; 0.7353 0.7585 0.4987; 0.7339 0.2560 0.4980; 0.4984 0.7635 0.7404; 0.5145 0.7587 0.2487; 0.4861 0.4906 0.0028; 0.4864 0.4885 0.5033; 0.5164 0.2578 0.7513; 0.2662 0.9909 0.2480; 0.2340 0.7580 0.0001; 0.2321 0.7583 0.4980; 0.2331 0.2612 0.0030", "Zr": "0.0160 0.7563 0.7505; 0.9846 0.4913 0.9999; 0.0173 0.2586 0.2492; 0.7657 0.9888 0.7474; 0.7680 0.9941 0.2551; 0.7411 0.7672 0.0176; 0.7658 0.4920 0.2515; 0.7356 0.2584 0.0018; 0.4841 0.9920 0.9969; 0.4838 0.9939 0.4974; 0.5148 0.2591 0.2498; 0.2597 0.9933 0.7501; 0.2674 0.4891 0.7507; 0.2674 0.4927 0.2516; 0.2336 0.2573 0.4997", "O": "0.8586 0.8502 0.8737; 0.8826 0.8519 0.6244; 0.8689 0.8545 0.3781; 0.8808 0.8522 0.1330; 0.9266 0.5960 0.8247; 0.8227 0.5915 0.5580; 0.9371 0.5887 0.3151; 0.8132 0.5888 0.0650; 0.8734 0.3451 0.8762; 0.8855 0.3505 0.6208; 0.8653 0.3557 0.3751; 0.8841 0.3597 0.1264; 0.9314 0.0870 0.8036; 0.8129 0.0842 0.5630; 0.9357 0.0901 0.3231; 0.8128 0.0942 0.0783; 0.6149 0.8593 0.8732; 0.6288 0.8897 0.6248; 0.6151 0.8909 0.3756; 0.6324 0.8996 0.1272; 0.5815 0.6470 0.5927; 0.6842 0.6626 0.3201; 0.5718 0.6577 0.0721; 0.6154 0.3934 0.8760; 0.6290 0.3827 0.6201; 0.6169 0.3955 0.3750; 0.6332 0.3938 0.1258; 0.6783 0.1512 0.8253; 0.5668 0.1554 0.5726; 0.6812 0.1603 0.3225; 0.5631 0.1605 0.0692; 0.3617 0.8557 0.8713; 0.3784 0.8568 0.6192; 0.3646 0.8545 0.3710; 0.3864 0.8555 0.1213; 0.4471 0.5920 0.8250; 0.3258 0.5961 0.5754; 0.4368 0.5929 0.3266; 0.3211 0.5925 0.0720; 0.3683 0.3554 0.8754; 0.3847 0.3551 0.6257; 0.3683 0.3578 0.3769; 0.3830 0.3561 0.1253; 0.4341 0.0856 0.8157; 0.3155 0.0902 0.5691; 0.4336 0.0894 0.3183; 0.3171 0.0890 0.0677; 0.1190 0.8870 0.8707; 0.1322 0.8932 0.6218; 0.1164 0.8951 0.3751; 0.1394 0.8890 0.1280; 0.1860 0.6545 0.8225; 0.0715 0.6559 0.5703; 0.1842 0.6597 0.3222; 0.0665 0.6614 0.0700; 0.1184 0.3941 0.8752; 0.1343 0.3943 0.6256; 0.1174 0.3942 0.3750; 0.1362 0.4004 0.1255; 0.1815 0.1595 0.8246; 0.0671 0.1584 0.5702; 0.1862 0.1594 0.3192; 0.0712 0.1701 0.0738"}}, "run_times": ["one phase's search with PET-MAD, and its r²SCAN+rVV10 relaxations in our DFT code, 6 runs (95 atoms): 591 to 1,590 s each on 8 vCPUs (AMD EPYC).", "r²SCAN+rVV10 relaxations and responses to fields and strains, for 3 phases, in our DFT code (95 atoms): 3,602 s on 16 vCPUs (AMD EPYC).", "the phases relaxed again in r²SCAN, in our DFT code, with steps from PET-MAD (95 atoms): 140 s on 8 vCPUs (AMD EPYC).", "r²SCAN relaxations and responses to fields and strains, for 3 phases, in our DFT code (95 atoms): 5,146 s on 16 vCPUs (Intel Xeon).", "the phases relaxed again in PBEsol, in our DFT code, with steps from PET-MAD (95 atoms): 133 s on 8 vCPUs (AMD EPYC).", "PBEsol relaxations and responses to fields and strains, for 3 phases, in our DFT code (95 atoms): 1,141 s on 16 vCPUs (AMD EPYC).", "the phases relaxed again in LDA, in our DFT code, with steps from PET-MAD (95 atoms): 181 s on 8 vCPUs (AMD EPYC).", "LDA relaxations and responses to fields and strains, for 3 phases, in our DFT code (95 atoms): 1,545 s on 16 vCPUs (AMD EPYC).", "HSE06 relaxations and responses to fields and strains, for 3 phases, in our DFT code (95 atoms): 448 s on one H200."]}